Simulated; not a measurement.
{"formula": "Ca5V3O13", "space_group": "P6_3/m", "property": "band gap and magnetic moments under pressure", "method": {"name": "r²SCAN, from cells of slightly less and more volume with the shape and atoms relaxed, at 0 K", "program": "dft", "known_error": "In our tests of r²SCAN on nine mostly stiff crystals without moments, the gap's dE/d ln V was on average 1.0 eV from the measured one and its dE/dP 7 meV per GPa, though a soft crystal's error per GPa can be many times that, and those tests say nothing of a magnet's slopes."}, "notes": ["The remaining notes are on the crystal's structure and ground state.", "Where the moments lie on non-metals, the gap in r²SCAN can be far narrower than a hybrid functional's.", "r²SCAN can choose the wrong magnetic order, or give one to a crystal that really has none."], "caution": "Some of these results are doubtful; see the notes after them.", "structure": {"cell": {"a": 9.858, "c": 6.892}, "sites": [["Ca", "4f", "1/3", "2/3", 0.0026], ["Ca", "6h", 0.2527, 0.0123, 0.25], ["V", "6h", 0.4032, 0.3728, 0.25], ["O", "2a", 0, 0, 0.25], ["O", "6h", 0.1655, 0.6657, 0.25], ["O", "6h", 0.5312, 0.1365, 0.25], ["O", "12i", 0.0885, 0.3392, 0.5548]], "relaxed_in": "r²SCAN", "starting_structure": "a calculated one from the Alexandria database"}, "values": {"gap_slope_with_pressure_meV_per_GPa": null, "gap_slope_with_log_volume_eV": null, "least_direct_gap_slope_with_log_volume_eV": null, "log_moment_slope_with_log_volume": -0.05, "hydrostatic_bulk_modulus_GPa": 60.0}, "ground_state": {"method": "r²SCAN", "program": "dft", "energy_above_hull_meV_per_atom": 9, "band_gap_eV": 1.9, "magnetic_order": "antiferromagnetic"}, "notes_on_the_results": {"notes": ["With 2% less and more volume (steps of 0.02 in ln V), and the shape and atoms relaxed, in the same magnetic order, the pressure changes by +1.24 and −1.16 GPa, which is a bulk modulus of 60.0 GPa. Each 1% of volume changes a by 0.60% and c by −0.21%.", "The r²SCAN gap changes by −11 meV when squeezed and by +36 meV when stretched. Those make no single slope. The squeezed side alone gives a dE/d ln V of 0.54 eV and the stretched side 1.81, and neither counts as a result.", "The least direct gap changes by −10 meV when squeezed and by +36 meV when stretched. Those make no single slope. The squeezed side alone gives a dE/d ln V of 0.52 eV and the stretched side 1.78, and neither counts as a result.", "The integral of the spin density's size, which is 0.05 μB per atom, changes by +0.11% when squeezed and by −0.07% when stretched, so d ln m/d ln V is −0.05.", "Its elastic constants didn't settle whether the structure is mechanically stable, and these results are for it with its symmetry kept."]}, "run_times": {"this_property": ["r²SCAN relaxation in a fixed cell, 5 runs (42 atoms, 96 k-points, spin-polarised): from 77 s (4 steps) to 1.9 min (5 steps) on 16 vCPUs (AMD EPYC), summing to 8.0 min.", "r²SCAN single point with band energies, 3 runs (42 atoms, 96 k-points, bands at 32 k-points, spin-polarised): 68 to 81 s each on 16 vCPUs (AMD EPYC), summing to 3.6 min.", "Together these used 3.1 vCPU-hours."]}}